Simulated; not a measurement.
{"formula": "AgZnAsO4", "space_group": "I-4", "property": "point defect", "of": {"defect": "Mn on Zn's site"}, "method": {"name": "DD-RSH-CAM supercell at one k-point, with the atoms held where r²SCAN left them after a search in PBEsol, and corrected for its size", "program": "VASP 6.6.1, with our DFT code for the band gap and the permittivities, and pydefect 0.10.1 for the correction", "known_error": "Only four levels of V to Ni in semiconductors were checked, which were 0.5 eV from measured ones on average and up to 1.2."}, "notes": ["Charges from +3 to −1 were calculated, in a supercell of 56 atoms whose images lie 10.1 Å apart. There, at one mean-value k-point, away from Γ, VASP relaxed 26 defect structures with PBEsol, and then, with r²SCAN, the best at each charge that the defect held. A relaxation stops, often at its first step in the second functional, once it is predicted to gain under 4 meV more in the first or 8 meV in the second, and that gain is counted. One that runs out of steps may have up to 50 meV left. The size correction (after Kumagai and Oba) uses a static permittivity of 7.1 to 8.9 by axis.", "VASP then ran DD-RSH-CAM on three of the defect's structures and on the perfect cell, with the atoms held. Those are the states that were stable in r²SCAN or might become so, with any other spin that lay lowest in PBEsol but that neither of the two could hold, and the hybrid hasn't tested any other charge. The valence-band top is the perfect cell's highest level, moved by r²SCAN's step from its k-point to the true top, and the gap of 4.8 eV is DD-RSH-CAM's by our DFT code. DD-RSH-CAM's share of exact exchange falls from 100% at short range to 29% at long range, which is the inverse of the crystal's electronic permittivity, and is half way between at 0.4 Å.", "Where Mn has a partly filled d or f shell, its levels are less sure, since its structures and spins come from semilocal functionals, and a hybrid too can misplace such a shell.", "Only the nearest neighbours are listed, so longer bonds may be left out.", "In our tests on nine oxides of Zn, Cd or main-group metals, DD-RSH-CAM's gap was always wider than the measured one, by 0.7 eV on average. So this gap may be too wide, and levels may lie nearer one edge or both than is given.", "The remaining notes are on the crystal's structure and ground state.", "r²SCAN puts Cu's and Ag's filled d levels too high, so such a compound's gap is typically 0.8 to 1.5 eV too narrow, and can close."], "caution": "Some of these results are doubtful; see the notes after them.", "values": {"host_band_gap_eV": 4.84, "stable_charges": [1, 0], "transition_levels": [{"charges": "+1/0", "above_valence_band_eV": 1.2, "below_conduction_band_eV": 3.64}]}, "structure": {"cell": {"a": 5.048, "c": 8.002}, "sites": [["Ag", "2a", 0, 0, 0], ["Zn", "2c", 0, 0.5, 0.25], ["As", "2b", 0, 0, 0.5], ["O", "8g", 0.1661, 0.2216, 0.3805]], "relaxed_in": "r²SCAN", "starting_structure": "a calculated one from the Alexandria database"}, "ground_state": {"method": "r²SCAN", "program": "our DFT code", "energy_above_hull_meV_per_atom": 19, "magnetic_order": "none"}, "notes_on_the_results": {"notes": ["As the Fermi level rises through the gap, the defect's charge goes from +1 to 0. (+1/0) lies 1.20 eV above the valence-band top and 3.64 eV below the conduction-band bottom. No negative state was found to be stable in the gap.", "Counting from the valence-band top, the study from r²SCAN's energies, in HSE06's gap of 2.8 eV, has (+1/0) at 0.99 eV. That puts (+1/0) 1.81 eV below HSE06's conduction-band bottom.", "At a charge of +1, with four unpaired electrons and 97% of the atoms' spin on one Mn, it has 4 O at 1.88 to 1.91 Å, where Zn had 4 O at 1.94 Å. At a charge of 0, with five unpaired electrons and 97% of the atoms' spin on one Mn, it has 4 O at 2.01 Å, where Zn had 4 O at 1.94 Å.", "In DD-RSH-CAM some of the charge is in a band at a charge of −1, so that state is left out.", "At a charge of +1, DD-RSH-CAM leaves a force of 0.7 eV/Å, net of any in the perfect cell, on an atom, so that state might gain up to some tenths of an eV by relaxing."]}, "run_times": {"this_property": ["Our DFT code, r²SCAN DFPT permittivity and Born charges with their ground state (7 atoms, 144 k-points, further k-points of its own for the field's response): 21 s on 16 vCPUs (AMD EPYC).", "Our DFT code, RPA@r²SCAN dielectric matrix at one q-point with its ground state (7 atoms, 9 k-points, 915 empty bands, 150 eV screening cutoff): 10 s on 16 vCPUs (Intel Xeon).", "Our DFT code, DD-RSH-CAM single point (7 atoms, 6×6×6 k-mesh): 73 s on 16 vCPUs (Intel Xeon).", "Our DFT code, DD-RSH-CAM's screened stand-in single point with band energies (7 atoms, 6×6×6 k-mesh, bands at 1 k-point): 67 s on 16 vCPUs (Intel Xeon).", "Our DFT code, r²SCAN single point (7 atoms, 5×5×5 k-mesh): 6 s on 4 vCPUs (Intel Xeon).", "Our DFT code, HSE06 single point with band energies (7 atoms, 6×6×6 k-mesh, bands at 1 k-point): 33 s on 16 vCPUs (Intel Xeon).", "Our DFT code, r²SCAN single point with band energies (7 atoms, 6×6×6 k-mesh, bands at 4 k-points): 8 s on 4 vCPUs (Intel Xeon).", "Our DFT code, r²SCAN DFPT Γ-point phonons, permittivity and Born charges with their ground state (7 atoms, 144 k-points, further k-points of its own for the field's response): 30 s on 16 vCPUs (AMD EPYC).", "pydefect, finite-size charge corrections, 31 runs: 1 to 3 s each on 4 vCPUs (AMD EPYC), summing to 81 s.", "Its runs, timed or not, include those on the perfect crystal, and the semilocal search for the defect's structures."]}}